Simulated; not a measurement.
{"formula": "FeGaAl", "space_group": "I4mm", "property": "altermagnetism and spin splitting", "method": {"name": "r²SCAN", "program": "dft", "known_error": "Its classing of a given order agreed with a second analysis for all 137 antiferromagnets in our tests, so it is as sure as the calculated order and structure."}, "notes": ["In the calculated order, spins are opposed in all of the Fe–Fe pairs at 3.07 Å and in none at 4.34 Å. The real crystal's pattern can be another.", "The remaining notes are on the crystal's structure and ground state.", "r²SCAN puts the magnetic metals Cr, Fe and Co too low in energy beside many of their compounds, so one that has been made can seem unstable, most of all where that element is among its competing phases.", "r²SCAN can give a metal moments that are too large, or that the real one lacks, and can choose the wrong order."], "caution": "The crystal's structure or ground state is in some doubt; see the notes after the results.", "values": {"is_altermagnet": false, "largest_spin_moment_within_a_sphere_μB": 1.36}, "structure": {"cell": {"a": 3.069, "c": 8.237}, "sites": [["Fe", "2a", 0, 0, 0], ["Ga", "2a", 0, 0, 0.3421], ["Al", "2a", 0, 0, 0.6576]], "relaxed_in": "r²SCAN", "starting_structure": "a calculated one from the Alexandria database"}, "ground_state": {"method": "r²SCAN", "program": "dft", "energy_above_hull_meV_per_atom": 68, "magnetic_order": "antiferromagnetic"}, "notes_on_the_results": {"notes": ["It isn't an altermagnet, since a translation takes one spin's atoms to the other's, which makes the two spins' bands the same at every k-point. None of the orders that were searched is one.", "The remaining notes are on the crystal's structure and ground state.", "In its magnetic order, a distortion strains the crystal by up to 0.3%, which is averaged out in the structure that is given."]}}